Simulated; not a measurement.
{"formula": "K3In2Bi2", "space_group": "Immm", "property": "electric field gradients and quadrupole couplings", "method": {"name": "r²SCAN+rVV10", "program": "dft", "known_error": "In our tests on 74 crystals, 83 quadrupole couplings of various elements lay typically 10% from the measured ones, and within 25% four times in five, though small ones can be far off."}, "notes": ["The gradients are for atoms at rest. Vzz is the tensor's principal value of largest size. A coupling is the size of eQVzz/h, for the isotope's tabulated quadrupole moment Q (Stone, IAEA, INDC(NDS)-0833, 2021, and for Bi arXiv:2503.19488). A site's number counts its element's sites in the structure's order. The gradients are calculated with harder PAW data than usual, which can change the gradients at elements other than Bi by about a tenth.", "Spin–orbit coupling is left out, which can move the gradients at and beside In and Bi. In our tests it moved some heavy elements' by next to nothing, and Bi's in Bi₂Se₃ by over half."], "caution": "Some of these results are doubtful; see the notes after them.", "structure": {"cell": {"a": 4.669, "b": 5.462, "c": 21.366}, "sites": [["K", "2a", 0, 0, 0], ["K", "4j", 0.5, 0, 0.1846], ["In", "4i", 0, 0, 0.436], ["Bi", "4j", 0.5, 0, 0.3566]], "relaxed_in": "r²SCAN+rVV10", "starting_structure": "a calculated one from the Alexandria database"}, "values": {"sites": {"K1": {"Vzz_1e21_V_per_m2": -0.8, "asymmetry": 0.35, "isotope": "39K", "quadrupole_coupling_size_MHz": 1.17, "highest_NQR_line_MHz": 0.597}, "K2": {"Vzz_1e21_V_per_m2": 0.35, "asymmetry": 0.58, "isotope": "39K", "quadrupole_coupling_size_MHz": 0.515, "highest_NQR_line_MHz": 0.272}, "In": {"Vzz_1e21_V_per_m2": 12.9, "asymmetry": 0.68, "isotope": "115In", "quadrupole_coupling_size_MHz": 241, "highest_NQR_line_MHz": 38.6}, "Bi": {"Vzz_1e21_V_per_m2": -38.1, "asymmetry": 0.87, "Vzz_axis": "along b", "isotope": "209Bi", "quadrupole_coupling_size_MHz": 389, "highest_NQR_line_MHz": 60.7}}}, "ground_state": {"method": "r²SCAN+rVV10", "program": "dft", "energy_above_hull_meV_per_atom": 32, "magnetic_order": "none"}, "notes_on_the_results": {"notes": ["By Löwdin's projections, Bi's p orbital along the axis of Vzz holds 1.52 electrons, and the two across it 1.21 each on average. These counts move charge from anions to cations, so they compare only between sites with like neighbours, and to about 0.03 electron. In our tests such counts followed large changes of a gradient, but not always those of about 10%.", "At K1, K2 and In, a coarser mesh of k-points may change the gradient by up to a quarter, or by 0.04 × 10²¹ V/m² where it is small.", "Where the asymmetry is near 1, Vzz's sign and axis say little."]}, "run_times": {"this_property": ["r²SCAN+rVV10 single point with electric field gradients, 2 runs (7 atoms, 800 eV cutoff): 48 s (675 k-points) and 77 s (1,620 k-points) on 16 vCPUs (Intel Xeon).", "r²SCAN+rVV10 single point (7 atoms, 392 k-points): 41 s on 16 vCPUs (Intel Xeon).", "Together these used 44 vCPU-minutes."]}}